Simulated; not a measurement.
{"formula": "MgRu2O6", "space_group": "P-31m", "property": "lattice thermal conductivity", "of": {"temperature_K": 300}, "method": {"name": "the phonons' Boltzmann equation with three-phonon, four-phonon and isotope scattering but none by spins, and wave-like tunnelling between branches, on forces from r²SCAN", "program": "The DFT code, phono3py 4.13 and FourPhonon 1.3, with our own scripts for the force constants", "known_error": "In our test of r²SCAN near 300 K on 44 crystals that are bonded in three dimensions, it lay typically 13% above single crystals' measured values and 50% above polycrystals', and one in ten was off by a factor of 2. None of those was a metal or a magnet, or held hydrogen."}, "notes": ["The crystal is taken as perfectly ordered, and any mixing of its elements on one kind of site, as in a solid solution, would usually lower the conductivity, and greatly if their masses differ widely.", "The conductivity is a mean over directions, for the perfect lattice as it is at 0 K, whether or not that survives to this temperature.", "The force constants were fitted to the forces in 52 randomly displaced supercells, with Born charges found by perturbation theory with PBEsol+U, on the crystal as relaxed in that, with a U of 3.5 eV on Ru.", "The forces are those of the antiferromagnetic state that was calculated, at 0 K. Heat that the spins carry is left out, and so is their scattering of phonons. That scattering would lower the lattice's part, above all where the spins are disordered. In our test at 300 K, MnF₂, MnO and MnTe, and NiO and Fe₂O₃ with a U, came out at 0.7 to 1.4 times their measured conductivities, but Cr₂O₃ at 3.4 times.", "The strongest bonds set the cubic forces' share, which says little of a loosely held atom.", "The carriers' medians are weighted by the heat that each mode carries, and that of the free path needn't be the product of the other two. These medians follow whichever modes still carry the heat, so more scattering can raise them.", "Branches are counted from the lowest at each wavevector.", "The phonons' mesh has 1,331 wavevectors, and a listed mode's share of the heat is that of all its equivalent wavevectors together. The modes nearest Γ also stand for the longer waves that the mesh misses, so their shares, and those of the lowest frequencies, depend on the mesh.", "Tunnelling between branches is in the conductivity, and is left out of the shares of the heat and of the medians.", "The heat capacity and the diffusivity too are the vibrations' alone.", "Wavevectors q are in the reciprocal axes of the conventional cell.", "The remaining notes are on the crystal's structure and ground state.", "r²SCAN can choose the wrong magnetic order, or give one to a crystal that really has none."], "caution": "The crystal's structure or ground state is in some doubt; see the notes after the results.", "values": {"conductivity_W_per_m_K": 4.8, "conductivity_by_axis_W_per_m_K": {"a": 5.5, "b": 5.5, "c": 3.5}, "isotopically_pure_conductivity_W_per_m_K": 4.9, "conductivity_in_100_nm_grains_W_per_m_K": 3.7, "conductivity_by_axis_within_one_100_nm_grain_W_per_m_K": {"a": 4.3, "b": 4.3, "c": 2.6}, "frequency_below_which_heat_is_carried_in_100_nm_grains_cm-1": {"50%": 95, "90%": 270}, "percent_of_heat_by_the_lowest_three_branches_in_100_nm_grains": 77, "lattice_thermal_diffusivity_mm2_per_s": 1.7, "isochoric_heat_capacity_MJ_per_m3_K": 2.84, "heat_carriers": {"median_free_path_nm": 18, "median_speed_km_per_s": 3.0, "median_lifetime_ps": 5.7, "percent_of_heat_capacity_that_carries_half_the_heat": 1.5}, "frequency_below_which_heat_is_carried_cm-1": {"50%": 84, "90%": 231}, "percent_of_heat_by_frequency_cm-1": {"0 to 50": 26, "50 to 100": 38, "100 to 150": 20, "150 to 200": 5, "200 to 250": 1, "250 to 300": 3, "300 to 350": 2, "over 350": 4}, "percent_of_heat_by_branch": {"1": 23, "2": 34, "3": 26, "4": 2, "5": 4, "6": 2, "7 to 27": 10}, "modes_that_carry_the_most_heat": [{"branch": 2, "at": "q = (1/11, 0, 0)", "equivalent_wavevectors": 6, "frequency_cm-1": 27, "speed_km_per_s": 3.8, "lifetime_ps": 66, "percent_of_heat": 7.3}, {"branch": 1, "at": "q = (1/11, 0, 1/11)", "equivalent_wavevectors": 12, "frequency_cm-1": 30, "speed_km_per_s": 3.0, "lifetime_ps": 32, "percent_of_heat": 3.8}, {"branch": 3, "at": "q = (1/11, 0, 0)", "equivalent_wavevectors": 6, "frequency_cm-1": 46, "speed_km_per_s": 6.5, "lifetime_ps": 11, "percent_of_heat": 3.6}, {"branch": 3, "at": "q = (0, 0, 1/11)", "equivalent_wavevectors": 2, "frequency_cm-1": 35, "speed_km_per_s": 5.1, "lifetime_ps": 49, "percent_of_heat": 3.5}, {"branch": 3, "at": "q = (1/11, 0, 1/11)", "equivalent_wavevectors": 12, "frequency_cm-1": 59, "speed_km_per_s": 5.9, "lifetime_ps": 6.0, "percent_of_heat": 2.7}, {"branch": 2, "at": "q = (1/11, 0, 1/11)", "equivalent_wavevectors": 12, "frequency_cm-1": 35, "speed_km_per_s": 3.6, "lifetime_ps": 11, "percent_of_heat": 1.9}, {"branch": 3, "at": "q = (1/11, 0, 2/11)", "equivalent_wavevectors": 12, "frequency_cm-1": 81, "speed_km_per_s": 4.7, "lifetime_ps": 6.0, "percent_of_heat": 1.4}, {"branch": 2, "at": "q = (2/11, 0, 0)", "equivalent_wavevectors": 6, "frequency_cm-1": 53, "speed_km_per_s": 3.4, "lifetime_ps": 20, "percent_of_heat": 1.2}], "heat_capacity_weighted_anharmonic_linewidth_percent_of_frequency": 2.6, "cubic_forces_at_classical_thermal_displacements_percent_of_harmonic": 17, "four_phonon_percent_of_heat_carrying_phonons_scattering": 4, "tunnelling_percent_of_conductivity": 6}, "structure": {"cell": {"a": 5.033, "c": 4.483}, "sites": [["Mg", "1a", 0, 0, 0], ["Ru", "2d", "1/3", "2/3", 0.5], ["O", "6k", 0.3513, 0, 0.2651]], "relaxed_in": "r²SCAN", "starting_structure": "a guess, made by putting other elements into another crystal's structure, and relaxing or resizing it with learned potentials"}, "ground_state": {"method": "r²SCAN", "program": "dft", "energy_above_hull_meV_per_atom": 50, "magnetic_order": "antiferromagnetic"}, "notes_on_the_results": {"notes": ["The conductivity would be 4% higher without four-phonon scattering, and 1% lower in the relaxation-time approximation.", "Our own correction for the longest sound waves, which phono3py's mesh samples poorly, gives 10% of the conductivity.", "The grains' walls are taken to scatter every phonon. The conductivity in grains includes 0.29 W/(m K) of tunnelling, which was calculated again with the walls' scattering added to the modes' widths. The values by axis within one grain include tunnelling.", "Tunnelling isn't calculated again for the mean values without four-phonon scattering and with one isotope of each element, but is held at 0.29 W/(m K).", "By the fitted force constants, the lowest optical mode at Γ is 130 cm⁻¹, moving the atoms mostly along c, with 99% of its kinetic energy on Ru; and the lowest mode of the waves that double the cell, at A, is 88 cm⁻¹, moving the atoms mostly perpendicular to c, with 73% of its kinetic energy on Ru and 27% on O. A mode can be low because its atoms are heavy, so these shares needn't show which atom is held most loosely.", "A separate calculation of its harmonic spectrum, by frozen waves, found no imaginary mode at its own wavevectors.", "The remaining notes are on the crystal's structure and ground state.", "The crystal lies 50 meV per atom above another structure of this formula, one from OQMD in space group P4_2/mnm.", "Without a U, the gap in r²SCAN of a compound with moments on an open d shell can be several times too narrow.", "The ground state leaves out spin–orbit coupling, which is strong on Ru, and can change or remove the moments, and with them the order and any gap."]}, "run_times": {"this_property": ["Drawing of randomly displaced supercells: 1 s on 4 vCPUs (AMD EPYC).", "r²SCAN single point, 56 runs (spin-polarised): from 13 s (54 atoms, 2×2×2 k-mesh) to 82 s (90 atoms, 18 k-points) on 16 vCPUs, summing to 28 min.", "PBEsol+U single point, 2 runs (18 atoms, spin-polarised): 7 s (48 k-points) and 16 s (320 k-points) on 4 vCPUs (AMD EPYC).", "PBEsol+U single point (18 atoms, 384 k-points, spin-polarised): 8 s on 16 vCPUs (AMD EPYC).", "PBEsol+U relaxation (18 atoms, 144 k-points, spin-polarised, 5 steps): 11 s on 16 vCPUs (AMD EPYC).", "PBEsol+U single point with band energies, 2 runs (18 atoms, 320 k-points, spin-polarised): 9 s (bands at 19 k-points) and 11 s (bands at 74 k-points) on 16 vCPUs (AMD EPYC).", "PBEsol+U DFPT permittivity and Born charges with their ground state (18 atoms, 144 k-points, further k-points of its own for the field's response, spin-polarised): 34 s on 16 vCPUs (AMD EPYC).", "phono3py and FourPhonon, phonon Boltzmann transport with three-phonon scattering and randomly sampled four-phonon processes, after a fit of force constants to given forces (9 atoms, 1,331 three-phonon q-points): 5.9 min on 16 vCPUs (AMD EPYC).", "Together these used 9.4 vCPU-hours."]}}